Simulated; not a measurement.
{"step": "CH3CO* → CH3* + CO*", "face": "Ni(111)", "about": "Part of a network of reactions for the thermal atomic layer deposition of Ni on itself. The slab was cut from the crystal at rev-vdW-DF2's lattice (a = 3.497 Å), and is 6.1 Å thick, with its lowest 50% of atoms held. It's a magnet in rev-vdW-DF2, with up to 0.7 μB on an atom, and the learned potentials that proposed its structures take no spin. In rev-vdW-DF2's tests of this slab with Cl, CO and an adatom, a finer k-mesh than the energies' moved an energy of adsorption by up to 0.01 eV (0.8%), a wider cell (where the site was the same) by 0.007 eV (0.4%), and more held layers by 0.01 eV (0.6%), where the percentages are of those energies' mean size. r²SCAN+rVV10 makes the clean slab a stronger magnet than rev-vdW-DF2 does (0.81 μB an atom against 0.65), and can stand apart on it: counted from CH₄ and H₂, it puts a C atom 0.48 eV higher, against at most 0.13 on the pure metals without spin.", "method": "Plane-wave PAW DFT in our DFT code. rev-vdW-DF2 made the structures and vibrations, from starts that learned potentials proposed, and r²SCAN+rVV10, optB88-vdW and RPBE are single points on those structures. optB88-vdW is close kin to rev-vdW-DF2, so their agreement shows little, and RPBE has no dispersion, so it binds large fragments too weakly. A star marks what is adsorbed. Each fragment is alone in its cell on a clean face, where a film that grows is crowded and rough. Energies are electronic, with no zero-point energy unless they say so. The slab is Ni64, with its lowest 32 atoms held, in a cell of 0.85 nm² by 22.5 Å, with a dipole correction. Its k-mesh is 2×2 shifted for structures and 3×3 shifted for energies, which are extrapolated from a Gaussian smearing of 0.2 eV. Each energy had a search for lower electronic states. rev-vdW-DF2's also tested for a magnet, and the other methods have spin only where it found one. Wavenumbers are with the slab held still, so by the reduced mass the stretch of a bond to one of its atoms is too low, by up to about half where that atom is much the lighter. Reactants and products are each at their lowest found, and apart, from runs that aren't among those timed here. Atoms count as bonded within 1.22 times the sum of their covalent radii plus 0.1 Å, and hollows of different stacking aren't told apart.", "search": "The learned potential PET-MAD began 18 scans and 40 guesses with the bonds half made, and refined the lowest, which it also tried at 24 other places. Another learned potential climbed from 32 copies of the lowest tops. DFT tried 4 of the lowest paths, and a lower one may exist. Moves between sites and conformers are taken to be faster than the step. One calculator jumped between all these structures, which is the likely cause of any warning on its trajectory's energy.", "known_errors": ["Against 15 barriers of small molecules on Ru, Rh, Ir and NiAl, derived from measurements (three are those of functionals that match molecular beams, one of them RPBE), the mean absolute error was 0.41 eV (46% of the mean size) in rev-vdW-DF2, 0.50 (55%) in r²SCAN+rVV10, 0.35 (39%) in optB88-vdW and 0.16 (18%) in RPBE. On average rev-vdW-DF2 put the 7 from the gas 0.56 eV (77%) too low, the 5 splittings on the surface 0.29 eV (31%) too low and the 3 recombinations 0.28 eV (22%) too high. In rev-vdW-DF2, 29 differences between them of over 0.2 eV (0.87 on average) were 58% off, and 86% had the right sign. So rev-vdW-DF2 missed our pass mark (0.2 eV and 25%, with differences under 50% off and 85% right in sign). RPBE met it. Trends between faces are barely tested. No measured case had a halogen, a precursor or a large ligand, or was on Mo or a silicide.", "A random 162 steps were searched again on PET-MAD alone, about three times as hard and from another seed. In rev-vdW-DF2 its top was over 0.1 eV lower (about 14% of a typical barrier) in 24, and that much higher in 11. Only 10 of the lower ones were converged saddles that lead to the products, and those were at most 0.5 eV lower.", "As a test of the program alone, VASP made r²SCAN+rVV10 single points on the same structures for 1099 steps of smaller fragments without spin. Its barriers differed from our DFT code's by a mean 0.004 eV (0.6% of their mean size), and by at most 0.03."], "outcome": "The top is a saddle that was converged on DFT's forces, with a negative curvature along its mode. DFT relaxations from its two sides gave the structures before and after it. Those could stop at 0.05 eV/Å, so either may be a shelf and no true minimum.", "top_above_the_reactants_eV": {"rev-vdW-DF2": 0.97, "r²SCAN+rVV10": 0.99, "optB88-vdW": 1.01, "RPBE": 0.98, "range": "0.04 eV, 4% of their mean size (0.04 eV without RPBE)"}, "reaction_energy_eV": {"rev-vdW-DF2": -0.69, "r²SCAN+rVV10": -0.72, "optB88-vdW": -0.6, "RPBE": -0.62, "range": "0.12 eV, 18% of their mean size (0.12 eV without RPBE)", "signs": "agree"}, "rates": {"about": "By transition-state theory, at kT/h over the highest in free energy of the top and the two sides, with no tunnelling, diffusion or count of equivalent paths. Where two fragments meet, a constant is per site, and is to be multiplied by both coverages. The adsorbate's atoms vibrate harmonically on a rigid slab, with imaginary modes and those under 50 cm⁻¹ raised to that, which understates the entropy of what is loosely bound.", "°C": [200, 300, 400], "forward": {"rev-vdW-DF2_zero_point_change_to_the_top_eV": -0.07, "rev-vdW-DF2_prefactor_over_the_top_at_300_°C_per_s": "1.4e+13", "log10_rate_constant_per_s": {"rev-vdW-DF2": [3.5, 5.2, 6.5], "r²SCAN+rVV10": [3.3, 5.0, 6.3], "optB88-vdW": [3.1, 4.9, 6.2], "RPBE": [3.4, 5.2, 6.4], "range": [0.4, 0.3, 0.3], "range_without_RPBE": [0.4, 0.3, 0.3]}}, "backward": {"rev-vdW-DF2_zero_point_change_to_the_top_eV": 0.05, "rev-vdW-DF2_prefactor_over_the_top_at_300_°C_per_s": "1.7e+13", "log10_rate_constant_per_s": {"rev-vdW-DF2": [-5.0, -1.8, 0.4], "r²SCAN+rVV10": [-5.6, -2.3, 0.0], "optB88-vdW": [-4.4, -1.3, 0.8], "RPBE": [-4.3, -1.2, 1.0], "range": [1.3, 1.1, 1.0], "range_without_RPBE": [1.2, 1.0, 0.8]}}}, "in_rev-vdW-DF2": {"apart": {"CH3CO*": "C to 2 Ni; O to 1 Ni", "CH3*": "C to 3 Ni", "CO*": "C to 3 Ni"}, "along_the_path": {"before": {"eV_against_the_top_on_the_structures_mesh": -0.96, "parting_C1–C5_Å": 1.51, "bonded": "C to 2 Ni; O to 1 Ni"}, "top": {"eV_against_the_top_on_the_structures_mesh": 0.0, "parting_C1–C5_Å": 1.86, "bonded": "C to 1 Ni; C to 3 Ni"}, "after": {"eV_against_the_top_on_the_structures_mesh": -1.71, "parting_C1–C5_Å": 3.79, "bonded": "C to 3 Ni (×2)"}}, "at_the_top": {"bonds_to_the_slab_Å": {"C1–Ni(s)": [2.16], "C5–Ni(s)": [1.86, 1.98, 2.09]}, "own_bonds_Å": {"C1–H2": 1.11, "C1–H3": 1.1, "C1–H4": 1.09, "C1–C5": 1.86, "C5–O6": 1.22}, "bader_charge_e": -0.44, "bader_charges_e": {"C1": -0.15, "H2": 0.04, "H3": 0.06, "H4": 0.06, "C5": 0.61, "O6": -1.05}, "work_function_eV": {"clean": 5.33, "with_it": 5.1}, "d_band_centre_of_the_bonded_atoms_when_clean_eV": -1.46, "moment_of_the_cell_μB": {"clean": 41.45, "with_it": 40.24}, "largest_move_of_a_slab_atom_Å": 0.24, "wavenumbers_cm-1": "436i 67 102 154 222 233 307 328 451 797 825 1186 1362 1380 1563 2850 3010 3084", "structure_Å": "C1 0.00 0.00 2.36; H2 1.02 0.27 2.03; H3 0.07 -0.93 2.93; H4 -0.43 0.81 2.95; C5 -1.53 -0.56 1.46; O6 -2.43 -0.60 2.28; Ni(s) -0.33 0.16 0.24; Ni(s) -1.56 -1.98 0.07; Ni(s) -2.85 0.18 0.03"}}, "run_times": ["a search for a fragment's poses with the learned potential PET-MAD (70 atoms): 373 s on 16 vCPUs (Intel Xeon).", "a search for a step's saddles with the learned potential PET-MAD (70 atoms): 753 s on 16 vCPUs (AMD EPYC).", "rev-vdW-DF2 search for a saddle and its ends in our DFT code, with the learned potential PET-MAD choosing the steps, 2 runs (70 atoms): 1,436 to 2,890 s each on 16 vCPUs (AMD EPYC).", "rev-vdW-DF2 relaxation of a slab in our DFT code (64 atoms): 78 s on 16 vCPUs (AMD EPYC).", "rev-vdW-DF2 single point on a slab in our DFT code, with a search for lower electronic states, 3 runs (64 to 70 atoms): 145 to 289 s each on 16 vCPUs (AMD EPYC, Intel Xeon).", "r²SCAN+rVV10 single point on a slab in our DFT code, with a search for lower electronic states, 2 runs (64 to 70 atoms): 515 to 550 s each on 16 vCPUs (AMD EPYC, Intel Xeon).", "optB88-vdW single point on a slab in our DFT code, with a search for lower electronic states, 2 runs (64 to 70 atoms): 158 to 180 s each on 16 vCPUs (AMD EPYC).", "RPBE single point on a slab in our DFT code, with a search for lower electronic states, 2 runs (64 to 70 atoms): 171 to 316 s each on 16 vCPUs (Intel Xeon).", "searches for saddles and their ends with a learned potential, and not DFT (70 atoms): 11 s on one shared H100.", "rev-vdW-DF2 force constants of an adsorbate by finite differences in our DFT code (70 atoms): 777 s on 16 vCPUs (AMD EPYC)."]}